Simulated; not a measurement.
{"material": "an amorphous solid of 70.0% TeO₂, 19.0% WO₃, 7.0% Na₂O, 4.0% Nb₂O₅ by moles", "nominal_atomic_percent": {"Na": 4.18, "Nb": 2.39, "O": 66.87, "Te": 20.9, "W": 5.67}, "how_its_cells_were_made": "The learned potential PET-MAD-S 1.6 cooled 6 melts of about 100 atoms (starting temperature 2500 to 2900 K) at 56 to 63 K/ps, with its pressure corrected to DFT's, to 45% of their starting temperature, and then to 300 K in a few ps. VASP, in r²SCAN+rVV10 without spin, then relaxed each glass's atoms and volume at 0 K. Springs kept the hot anions from pairing. So fast a quench leaves more disorder than a real glass has, and the composition may really crystallise or unmix.", "cell": "Number 4 of 6. One cell's values scatter about the glass's.", "atoms_in_the_cell": {"Na": 4, "Nb": 2, "O": 67, "Te": 21, "W": 6}, "structure": {"method": "A learned potential's quench, last relaxed in r²SCAN+rVV10 by our DFT code.", "cubic_cell_side_angstrom": 11.415, "positions_angstrom": {"Na": [[7.14, 1.84, 2.93], [5.0, 3.5, 9.64], [10.55, 7.89, 3.78], [6.82, 7.27, 4.19]], "Nb": [[4.42, 9.01, 1.34], [7.85, 10.54, 5.13]], "O": [[9.08, 9.82, 6.54], [5.8, 2.94, 7.44], [9.31, 5.71, 1.07], [2.93, 3.86, 3.36], [4.9, 1.12, 9.75], [8.5, 3.11, 1.29], [6.4, 10.17, 1.65], [2.93, 9.15, 5.76], [8.16, 4.21, 8.31], [7.45, 6.83, 8.32], [6.98, 0.35, 6.81], [9.57, 5.92, 3.86], [10.89, 4.24, 11.03], [8.46, 9.35, 3.75], [6.51, 9.36, 6.07], [11.14, 9.1, 8.12], [4.83, 7.11, 5.5], [6.48, 5.59, 0.34], [0.71, 5.12, 7.47], [11.37, 2.21, 5.06], [10.91, 8.93, 1.62], [10.23, 6.74, 9.99], [7.01, 9.97, 8.87], [8.81, 0.0, 1.98], [8.52, 9.41, 0.08], [7.69, 7.77, 1.84], [2.7, 8.21, 9.74], [4.4, 5.87, 9.37], [9.87, 4.26, 6.37], [2.3, 0.08, 4.55], [1.71, 3.62, 1.25], [9.54, 11.18, 8.88], [0.62, 0.47, 9.75], [8.96, 3.19, 3.84], [11.31, 1.67, 0.59], [8.9, 0.78, 4.92], [4.03, 1.19, 6.51], [1.7, 5.7, 10.48], [6.91, 2.39, 10.47], [0.81, 4.74, 4.79], [9.54, 2.02, 10.06], [2.25, 3.08, 6.28], [10.95, 4.08, 2.47], [7.45, 5.61, 5.93], [1.25, 9.04, 3.71], [6.56, 2.42, 5.14], [4.92, 8.23, 2.82], [5.46, 3.49, 2.81], [2.39, 9.07, 1.14], [5.75, 8.31, 11.36], [6.44, 11.2, 4.09], [2.68, 1.41, 0.06], [4.49, 10.7, 11.32], [2.77, 1.93, 8.85], [3.07, 6.54, 7.15], [9.99, 6.82, 7.24], [11.14, 11.04, 4.02], [0.25, 2.44, 7.64], [3.93, 10.7, 2.53], [7.24, 5.19, 2.83], [5.0, 8.25, 8.08], [1.45, 6.21, 2.56], [4.35, 4.07, 0.69], [4.4, 1.54, 4.0], [0.85, 7.58, 6.09], [3.76, 7.02, 0.69], [5.58, 1.49, 1.22]], "Te": [[0.95, 9.99, 1.98], [5.03, 6.51, 7.38], [10.99, 6.1, 0.11], [1.09, 10.23, 5.24], [0.32, 7.25, 7.92], [4.66, 2.76, 5.64], [8.46, 3.43, 10.86], [3.95, 2.57, 1.94], [10.41, 0.37, 10.62], [0.99, 2.89, 11.08], [4.35, 11.03, 4.31], [6.14, 0.53, 11.12], [3.14, 0.28, 10.08], [7.38, 7.37, 11.42], [5.67, 10.05, 7.63], [10.28, 1.47, 3.75], [7.46, 2.2, 6.82], [5.43, 5.25, 1.93], [9.19, 9.4, 8.38], [1.96, 1.48, 7.21], [2.8, 7.3, 5.36]], "W": [[3.16, 6.71, 10.44], [8.43, 5.7, 7.37], [8.12, 9.79, 1.8], [9.03, 4.69, 2.77], [1.25, 4.56, 2.99], [0.16, 3.84, 6.38]]}}, "density": {"method": "The volume that VASP's r²SCAN+rVV10 gave after the learned potential's quench.", "known_error": "It was 4% from the measured density (root mean square) in 45 oxide glasses and dense films.", "g_per_cm3": 5.73}, "thermal_conductivity": {"method": "Calculated by the harmonic theory of Allen and Feldman, in r²SCAN+rVV10 without spin, by our plane-wave PAW DFT code. That relaxed the cell's atoms again at its volume, to 0.003 eV/Å, and found its force constants by perturbation theory, at 500 eV and Γ. They were interpolated to 4×4×4 wavevectors, with the long-ranged forces of the Born charges. A mode's diffusivity sums its couplings to the others by the heat flux, and we gave that sum's delta function a Gaussian's standard deviation of 0.96 meV, which is four spacings of the lower half of the modes. The modes have Bose–Einstein statistics, and the structure is frozen at every temperature. Anharmonicity, the long free paths of sound waves, any electrons' heat and a film's interfaces are left out.", "known_error": "It usually reads low, and it failed its check on films. For about 55 bulk oxide glasses at room temperature, it gave a median 0.8 of the measured value, and 0.65 to 1.1 for eight in ten. About a quarter of those were measured as diffusivities, which we multiplied by our own heat capacities. For 19 oxide and nitride films the median was 0.8 too, but that range was 0.5 to 1.6, and it predicted the changes between one laboratory's films no better than assuming none. In–Zn and In–Ga–Zn oxides read 0.45 to 0.75, and no oxide of Hf or Zr could be checked. Other temperatures are nearly unchecked, and the cold values can be much lower still, as Si₃N₄'s was at 100 K.", "cautions": ["Some of these results are doubtful; see the notes after them."], "at_300_k_w_per_m_k": 0.507, "along_x_y_and_z_at_300_k_w_per_m_k": [0.655, 0.463, 0.402], "by_temperature_w_per_m_k": {"100 K": 0.288, "150 K": 0.372, "200 K": 0.432, "250 K": 0.475, "300 K": 0.507, "400 K": 0.548, "500 K": 0.572, "600 K": 0.586}, "notes_on_the_results": {"cautions": ["In this cell, some interpolated modes away from Γ are imaginary, and are left out."]}}, "dielectric_response": {"method": "Perturbation theory in r²SCAN+rVV10 by our DFT code, on a shifted 2×2×2 mesh, with the ions' part from the harmonic modes at Γ. One soft mode can dominate that part in a cell.", "known_error": "These weren't themselves checked against measurements. In 356 oxide cells both constants were a median 2% above those of a method in VASP, whose static constant erred by about 25% against measured oxides. That one was 1.6 to 1.8 times too high for five of nine films with much La or Zr, and only 0.4 to 0.6 of the four highest measured constants, those of Nb₂O₅, SrTa₂O₆, LaLuO₃ and a bismuth borate.", "electronic_dielectric_constant": 4.35, "static_dielectric_constant": 22.7, "mean_born_charges_e": {"Na": 1.25, "Nb": 6.15, "O": -2.13, "Te": 4.35, "W": 5.65}}, "run_times": ["r²SCAN+rVV10 relaxation, perturbation theory with a field and Allen–Feldman sums in our DFT code (100 atoms): 707 s on 16 vCPUs (AMD EPYC)."]}